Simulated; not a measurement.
{"formula": "K2NaInAs2", "space_group": "Ibam", "property": "lattice thermal conductivity", "of": {"temperature_K": 300}, "method": {"name": "the phonons' Boltzmann equation with three-phonon, four-phonon and isotope scattering, and wave-like tunnelling between branches, on forces from r²SCAN+rVV10", "program": "The DFT code, phono3py 4.13 and FourPhonon 1.3, with our own scripts for the force constants", "known_error": "In our test of r²SCAN near 300 K on 44 crystals that are bonded in three dimensions, it lay typically 13% above single crystals' measured values and 50% above polycrystals', and one in ten was off by a factor of 2."}, "notes": ["The conductivity is a mean over directions, for the perfect lattice as it is at 0 K, whether or not that survives to this temperature.", "The force constants were fitted to the forces in 118 randomly displaced supercells, with Born charges found by perturbation theory with r²SCAN.", "The strongest bonds set the cubic forces' share, which says little of a loosely held atom.", "The carriers' medians are weighted by the heat that each mode carries, and that of the free path needn't be the product of the other two. These medians follow whichever modes still carry the heat, so more scattering can raise them.", "Branches are counted from the lowest at each wavevector.", "The phonons' mesh has 810 wavevectors, and a listed mode's share of the heat is that of all its equivalent wavevectors together. The modes nearest Γ also stand for the longer waves that the mesh misses, so their shares, and those of the lowest frequencies, depend on the mesh.", "Tunnelling between branches is in the conductivity, and is left out of the shares of the heat and of the medians.", "Wavevectors q are in the reciprocal axes of the conventional cell. After ≡ comes the shortest equivalent one.", "The remaining notes are on the crystal's structure and ground state.", "A real form can lie above another if it is made at high pressure or temperature. DFT can also misrank two forms, as r²SCAN puts rutile above anatase, and hcp Co above bcc.", "The gap in r²SCAN+rVV10 is typically 20 to 30% too narrow, by our tests."], "caution": "The crystal's structure or ground state is in some doubt; see the notes after the results.", "structure": {"cell": {"a": 6.72, "b": 15.215, "c": 6.738}, "sites": [["K", "8j", 0.2385, 0.175, 0], ["Na", "4a", 0, 0, 0.25], ["In", "4b", 0.5, 0, 0.25], ["As", "8j", 0.2192, 0.398, 0]], "relaxed_in": "r²SCAN+rVV10", "starting_structure": "a measured one from the Crystallography Open Database"}, "values": {"conductivity_W_per_m_K": 1.7, "conductivity_by_axis_W_per_m_K": {"a": 1.8, "b": 1.2, "c": 2.1}, "isotopically_pure_conductivity_W_per_m_K": 1.7, "conductivity_in_100_nm_grains_W_per_m_K": 1.3, "conductivity_by_axis_within_one_100_nm_grain_W_per_m_K": {"a": 1.3, "b": 0.86, "c": 1.7}, "frequency_below_which_heat_is_carried_in_100_nm_grains_cm-1": {"50%": 45, "90%": 123}, "percent_of_heat_by_the_lowest_three_branches_in_100_nm_grains": 68, "lattice_thermal_diffusivity_mm2_per_s": 1.2, "isochoric_heat_capacity_MJ_per_m3_K": 1.39, "heat_carriers": {"median_free_path_nm": 19, "median_speed_km_per_s": 1.9, "median_lifetime_ps": 9.1, "percent_of_heat_capacity_that_carries_half_the_heat": 1.4}, "frequency_below_which_heat_is_carried_cm-1": {"50%": 38, "90%": 105}, "percent_of_heat_by_frequency_cm-1": {"0 to 20": 22, "20 to 40": 31, "40 to 60": 23, "60 to 80": 7, "80 to 100": 5, "100 to 120": 4, "120 to 140": 2, "140 to 160": 1, "over 160": 4}, "percent_of_heat_by_branch": {"1": 27, "2": 25, "3": 23, "4": 3, "5": 2, "6": 1, "7 to 36": 18}, "modes_that_carry_the_most_heat": [{"branch": 3, "at": "q = (0, 1/5, 0)", "equivalent_wavevectors": 2, "frequency_cm-1": 15, "speed_km_per_s": 3.5, "lifetime_ps": 69, "percent_of_heat": 2.3}, {"branch": 3, "at": "q = (1/9, 1/5, 1/9)", "equivalent_wavevectors": 8, "frequency_cm-1": 32, "speed_km_per_s": 3.4, "lifetime_ps": 16, "percent_of_heat": 2.0}, {"branch": 2, "at": "q = (0, 1/5, 0)", "equivalent_wavevectors": 2, "frequency_cm-1": 8, "speed_km_per_s": 1.8, "lifetime_ps": 180, "percent_of_heat": 1.7}, {"branch": 3, "at": "q = (1/9, 0, 1/9)", "equivalent_wavevectors": 4, "frequency_cm-1": 29, "speed_km_per_s": 3.5, "lifetime_ps": 21, "percent_of_heat": 1.6}, {"branch": 1, "at": "q = (1/9, 1/5, 1/9)", "equivalent_wavevectors": 8, "frequency_cm-1": 18, "speed_km_per_s": 2.0, "lifetime_ps": 38, "percent_of_heat": 1.6}, {"branch": 2, "at": "q = (1/9, 1/5, 0)", "equivalent_wavevectors": 4, "frequency_cm-1": 16, "speed_km_per_s": 2.3, "lifetime_ps": 50, "percent_of_heat": 1.6}, {"branch": 2, "at": "q = (1/9, 0, 0)", "equivalent_wavevectors": 2, "frequency_cm-1": 14, "speed_km_per_s": 2.4, "lifetime_ps": 68, "percent_of_heat": 1.6}, {"branch": 1, "at": "q = (0, 1/5, 0)", "equivalent_wavevectors": 2, "frequency_cm-1": 8, "speed_km_per_s": 1.7, "lifetime_ps": 190, "percent_of_heat": 1.6}], "heat_capacity_weighted_anharmonic_linewidth_percent_of_frequency": 2.2, "cubic_forces_at_classical_thermal_displacements_percent_of_harmonic": 24, "four_phonon_percent_of_heat_carrying_phonons_scattering": 9, "tunnelling_percent_of_conductivity": 7}, "ground_state": {"method": "r²SCAN+rVV10", "program": "dft", "energy_above_hull_meV_per_atom": 9, "magnetic_order": "none"}, "notes_on_the_results": {"notes": ["The conductivity would be 10% higher without four-phonon scattering, and unchanged in the relaxation-time approximation.", "Our own correction for the longest sound waves, which phono3py's mesh samples poorly, gives 10% of the conductivity.", "The grains' walls are taken to scatter every phonon. The conductivity in grains includes 0.12 W/(m K) of tunnelling, which was calculated again with the walls' scattering added to the modes' widths. The values by axis within one grain include tunnelling.", "Tunnelling isn't calculated again for the mean values without four-phonon scattering and with one isotope of each element, but is held at 0.12 W/(m K).", "By the fitted force constants, the lowest optical mode at Γ is 73 cm⁻¹, with 54% of its kinetic energy on In, 24% on As and 17% on K; and the lowest mode of the waves that double the cell, at the zone-boundary point q = (0, 0, 1) ≡ (0, 1, 0), is 27 cm⁻¹, moving the atoms mostly along c, with 44% of its kinetic energy on As and 39% on In. Under 40 cm⁻¹ the fit can be off by tens of cm⁻¹, and can hide a weak instability. A mode can be low because its atoms are heavy, so these shares needn't show which atom is held most loosely.", "A separate calculation of its harmonic spectrum, by frozen waves, found no imaginary mode at its own wavevectors.", "The remaining notes are on the crystal's structure and ground state.", "The crystal lies 9 meV per atom above another structure of this formula, one built by analogy with a form of K₂LiInAs₂, in space group Cmce."]}, "run_times": {"this_property": ["Drawing of randomly displaced supercells: 2 s on 4 vCPUs (AMD EPYC).", "r²SCAN+rVV10 single point, 122 runs: from 7 s (36 atoms, 6 k-points) to 37 s (60 atoms, 2×2×2 k-mesh) on 16 vCPUs, summing to 31 min.", "r²SCAN DFPT permittivity and Born charges with their ground state (12 atoms, 64 k-points, 432-point k-mesh for the density and further k-points of its own for the field's response): 2.0 min on 16 vCPUs (AMD EPYC).", "phono3py and FourPhonon, phonon Boltzmann transport with three-phonon scattering and randomly sampled four-phonon processes, after a fit of force constants to given forces (12 atoms, 810 three-phonon q-points): 4.2 min on 16 vCPUs (AMD EPYC).", "Together these used 10 vCPU-hours."]}}